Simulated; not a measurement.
{"formula": "Mg2CoGa8", "space_group": "P4/mmm", "property": "orbital make-up of the electronic states", "method": {"name": "r²SCAN, with Löwdin's projections of the states", "program": "our DFT code", "known_error": "In our tests on 61 crystals, our DFT code and VASP agreed within 0.05 eV on a centre and 1 point on a share nine times in ten, but another choice of orbitals often changes a share by 10 to 60% of itself, and typically moves a centre by 0.1 eV, or by 0.3 for an early metal's d and 0.7 for a metal's p."}, "notes": ["Our DFT code projects the states on free atoms' orbitals, made orthogonal by Löwdin's method, and our own script averages over energy, so counts and shares are approximate.", "A shell's centre is the mean energy of the middle 80% of its filled states, over all its element's atoms, and its marks are the means around their 10% and 90% points. Its count includes its share of the bonds, so a formally empty shell has one too.", "Energies are from the Fermi level, and states are counted down to −12 eV, or −17 for Ga 4s and Ga 4p. A shell may have gaps between its marks, so its centre is a mean and needn't be a level. Weight in a distant band can pull a mark far out, and the centre too.", "Densities of states are of both spins, and are converged to about 5%, except beside narrow peaks and in dips. Those at the Fermi level are averaged over about 0.1 eV, so beside a steep edge they take in its tail.", "The rest of the states lies in shells that aren't named, such as most elements' outer s, or in no orbital, as between the atoms. Most metals' empty p shells aren't projected on, so their neighbours' counts and shares take in part of that weight.", "The remaining notes are on the crystal's structure and ground state.", "r²SCAN puts the magnetic metals Cr, Fe and Co too low in energy beside many of their compounds, so one that has been made can seem unstable, most of all where that element is among its competing phases."], "structure": {"cell": {"a": 4.106, "c": 10.839}, "sites": [["Mg", "2g", 0, 0, 0.3058], ["Co", "1a", 0, 0, 0], ["Ga", "2e", 0, 0.5, 0.5], ["Ga", "2h", 0.5, 0.5, 0.3039], ["Ga", "4i", 0, 0.5, 0.1204]], "relaxed_in": "r²SCAN", "starting_structure": "a calculated one from the Alexandria database"}, "values": {"filled_shells": {"Co 3d": {"electrons_per_atom": 8.0, "centre_eV": -1.77, "lower_mark_eV": -3.5, "upper_mark_eV": -0.7}, "Ga 4s": {"electrons_per_atom": 1.2, "centre_eV": -6.19, "lower_mark_eV": -10.1, "upper_mark_eV": -1.6}, "Ga 4p": {"electrons_per_atom": 2.2, "centre_eV": -4.03, "lower_mark_eV": -8.8, "upper_mark_eV": -0.8}}, "states_at_the_fermi_level_per_eV_per_atom": 0.35, "mean_states_per_eV_per_atom_in_ranges_from_the_fermi_level": {"−1.5 to 0 eV": 0.49, "−0.3 to 0 eV": 0.31, "0 to 0.3 eV": 0.36, "0 to 1.5 eV": 0.36}, "shares_at_the_fermi_level_percent": {"Ga 4p": 53, "Ga 4s": 20, "Co 3d": 19, "the rest": 9}, "states_at_the_fermi_level_per_eV_per_atom_of_its_element": {"Co 3d": 0.72, "Ga 4s": 0.094, "Ga 4p": 0.25}}, "ground_state": {"method": "r²SCAN", "program": "our DFT code", "energy_above_hull_meV_per_atom": 76, "magnetic_order": "none"}, "notes_on_the_results": {"notes": ["Within 1.5 eV of the Fermi level the density of states, per eV and atom and averaged over about 0.1 eV, is highest (0.67) at −1.45 eV. Within 1.5 eV of the Fermi level it is lowest (0.30) at −0.25 eV."]}, "run_times": {"this_property": ["Our DFT code, r²SCAN single point with density of states (11 atoms, 324 k-points, 1,536-point k-mesh for the density of states): 18 s on 16 vCPUs (AMD EPYC)."]}}